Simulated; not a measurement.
{"property": "core-level binding energies and their shifts (XPS)", "surface": "amorphous SiO₂ with 4.1 OH per nm²", "species": "What this step leaves on the surface.", "step": "Later ligand exchange, on amorphous SiO₂ with 4.1 OH per nm²: first Ge₂H₆ binds at O–H and loses GeH₃ as GeH₄; and in this step the grafted group loses H as H₂ to another O–H", "equation": "O–H* + O–GeH₃* → (O)₂GeH₂* + H₂", "notation": "A star marks what is bound to the surface. The atoms before a grafted atom count the surface's hydrogens that its ligands have taken, and it may be bonded to more. GeH₃ is germyl.", "molecules": ["Ge₂H₆, digermane", "H₂, hydrogen"], "slab": "The slab was cut from a glass that the learned potential PET-MAD-S 1.6 quenched from the melt, and that r²SCAN+rVV10 relaxed to zero stress. Its lower part is held, and the cut bonds there are capped with H or OH. That potential chose which silanols to condense, and annealed the top, and r²SCAN+rVV10 then chose among several forms. Here its cell has 60 O, 29 Si, 12 H and Ge in all, on 1.45 nm², which makes 0.69 of the added species per nm². This is one patch of 1.5 nm² of one glass, whose sites differ from each other and from other patches'. It has strained small rings, and hollows about 5 Å deep. The clean face is metastable, as a rearranged form of a slab of 101 atoms lies about 1.6 eV lower in r²SCAN+rVV10.", "definition": "A binding energy is the energy that takes one electron out of that atom's core shell, with the other electrons relaxed and the nuclei held, as in the main line of an X-ray photoelectron spectrum (XPS). It counts from the clean face's vacuum level, with the substrate's own lines held where they are on the clean face, as spectra are aligned in practice. A measured spectrum counts from the sample's Fermi level, and so lies several eV lower, so it's the distances between the lines here, the substrate's included, that compare with one. A shift is this line less the other, so that a positive one is a higher binding energy. Its initial-state part is the change in the depth of the shell's Kohn–Sham level without a hole, and its final-state part is the rest, which is negative where the hole is better screened. Satellites, multiplets and vibrations are left out.", "method": "Plane-wave PAW DFT in VASP 6.6.1, in r²SCAN, HSE06 and PBEsol, all on that one structure, with a cutoff of 450 eV, real-space projectors, Gaussian smearing of 0.05 eV, the Γ point, and the Coulomb kernel cut off across the vacuum. The PAW files are O, Si_GW, H and Ge_d. Each energy is the difference of two self-consistent total energies, with and without the hole (ΔSCF). The hole is spherical and has no spin, and the rest of the core is frozen. The runs have no spin. The electron leaves the slab. Our own classical correction turns the thin slab, with a hole in every cell, into a thick solid with one hole. It treats the hole as a charge in a layered dielectric (after Komsa and Pasquarello, Phys. Rev. Lett. 110, 095505, 2013), whose permittivity is the slab's own answer to a field in r²SCAN. With a hole the bands' fillings are held, with few or no empty bands, so VASP's warnings of too few bands and of their order are expected. The energy is minimised until a step gains under 3 meV, or for at most 16 steps (twice, if those still gain over 30), in PBEsol from the ground state's orbitals, and then in each other functional from the last one's. That aims at the state which grows out of the ground state, though where the hole pulls an empty level down, electrons can drift into it. Ge's 3d shell is in the valence, so a hole in its 3p shell stands in for one in 3d. Charges are Bader's, from critic2, and count the hole's own. They're only a rough guide to a shift, since a hole makes its atom's basin swell, and the border between two atoms of one element moves easily. So a species' gain of Bader electrons overstates what the hole draws from the slab, most of all where its atom is bonded to the surface. A bond here is a distance within about 0.4 Å of the sum of two covalent radii.", "scale": "The calculation gives only differences, so each functional is made to match one measured line of each element, which no shift depends on: Ge 3d5/2 at 36.85 eV in GeH4 gas (our estimate from the unresolved doublet's 36.9 eV in Perry and Jolly, 1973, on a later calibration); O 1s at 539.9 eV in H2O gas (as given by Ozaki et al., 2016); Si 2p3/2 at 107.1 eV in SiH4 gas (our estimate from the 107.3 eV that Ozaki et al., 2016 give for Si 2p, which we take for the doublet's centre).", "known_errors": "Our lab check was on OH, water and small molecules on oxides, half of them on TiO₂. r²SCAN missed 14 measured shifts between two lines of one element in one sample by 0.30 eV on average, or 11% of their mean size (HSE06 by 0.31 eV and PBEsol by 0.29 eV), and by 1.1 at most, and had the right sign in 14 of the 14 of 0.2 eV or more. It missed 4 distances between lines of unlike elements by 0.34 eV on average, or 0.16% (HSE06 by 0.26 eV and PBEsol by 0.53 eV), and by 0.5 at most. That met our own marks. It had no case like this one, with such a species on this sort of substrate, so these values' errors may be larger. On the molecules by which we chose the PAW files, r²SCAN's shifts differed on average from those of all-electron PySCF, whose whole core relaxes, by 0.04 eV for Ge (1%; 5 molecules; 0.10 eV in the final-state part alone), 0.03 eV for O (2%; 8 molecules; 0.05 eV in the final-state part alone) and 0.18 eV for Si (7%; 6 molecules; 0.11 eV in the final-state part alone). In tests on a few insulators and semiconductors, a line moved by 0.03 eV on average and 0.16 at most with the holes twice as far apart, at the same coverage (21 holes, in PBEsol); by 0.03 eV on average and 0.10 at most with a thicker slab (9 holes, in PBEsol); by 0.01 eV on average and 0.08 at most with a finer k-mesh (15 holes, in PBEsol); by 0.03 eV on average and 0.13 at most with a cutoff of 600 eV and exact projectors (9 holes, in r²SCAN). Between our thin slabs of one compound, the distance of the substrate's own lines from each other varies by up to about 0.4 eV (0.7 in SrTiO₃). No shift of a surface species from a free molecule was checked against measurements, and such a one also has the error of the face's vacuum level. The lines are for this coverage, and include the field of the species in the other cells. In three PBEsol tests outside metals, a quarter of the coverage moved a line by 0.14 to 0.37 eV, or 14 to 27% of the species' change to the vacuum level. A line also depends on its structure: bonds 0.02 Å shorter moved one molecule's Hf 4f by 0.22 eV.", "substrate": {"about": "Its own lines are of a hole on one atom near the clean slab's middle, which is only 5 Å under its outermost atoms, moved by their initial-state shifts to the mean of that element's atoms there.", "binding_energy_eV": {"Si 2p3/2": {"r²SCAN": 108.86, "HSE06": 108.91, "PBEsol": 108.59}, "O 1s": {"r²SCAN": 538.2, "HSE06": 538.17, "PBEsol": 538.16}}, "standard_deviation_of_those_atoms'_levels_in_r²SCAN_eV": {"Si": 0.18, "O": 0.16}, "electronic_permittivity_in_the_slab's_middle_in_r²SCAN": 2.3, "change_of_the_vacuum_level_from_the_clean_face's_in_r²SCAN_eV": -0.19}, "lines": [{"line": "Ge 3d5/2", "atom": "Ge1", "which_is": "Ge in GeH2, bonded to 2 H, and to 2 O of the surface", "atoms_like_it_with_itself": 1, "bond_lengths_ang": {"H": [1.51, 1.52], "surface O": [1.77, 1.8]}, "height_over_the_clean_face's_outermost_heavy_atom_ang": 0.4, "binding_energy_eV": {"r²SCAN": 37.83, "HSE06": 37.9, "PBEsol": 37.72}, "shifts": [{"from": "free Ge2H6's Ge bonded to 3 H and Ge", "eV": {"r²SCAN": 1.46, "HSE06": 1.52, "PBEsol": 1.33}, "initial-state_part_in_r²SCAN_eV": 1.75, "final-state_part_in_r²SCAN_eV": -0.29}], "in_r²SCAN": {"bader_charge_without_and_with_the_hole_e": [1.9, 2.09], "species'_gain_of_bader_electrons_with_the_hole": 0.37, "correction_for_the_hole's_images_already_included_eV": 2.37}}, {"line": "O 1s", "atom": "O2", "which_is": "surface O bonded to Si, and to Ge of the species", "atoms_like_it_with_itself": 2, "bond_lengths_ang": {"Si": [1.61], "species Ge": [1.77]}, "height_over_the_clean_face's_outermost_heavy_atom_ang": -0.3, "binding_energy_eV": {"r²SCAN": 537.8, "HSE06": 537.79, "PBEsol": 537.82}, "shifts": [{"from": "the substrate's own line", "eV": {"r²SCAN": -0.4, "HSE06": -0.38, "PBEsol": -0.34}, "initial-state_part_in_r²SCAN_eV": -0.29, "final-state_part_in_r²SCAN_eV": -0.11}], "in_r²SCAN": {"bader_charge_without_and_with_the_hole_e": [-1.46, -0.82], "range_of_the_like_atoms'_initial-state_shifts_from_this_one_eV": [0.0, 0.17], "correction_for_the_hole's_images_already_included_eV": 2.32}}], "agreement_of_the_functionals": {"shifts_whose_sign_they_agree_on": 2, "shifts_whose_sign_they_disagree_on": 0, "their_mean_span": "0.13 eV, or 13% of the shifts' mean size"}, "clean_face's_top_atoms'_binding_energies_in_r²SCAN_eV": ["O bonded to H and Si, 0.0 Å deep: 537.80", "O bonded to H and Si, 0.4 Å deep: 538.92", "O bonded to 2 Si, 2.8 Å deep: 538.15"], "structure": {"about": "In Å, with z along the outward normal. The atoms with lines are numbered, and the rest of the species and the slab's nearest atoms follow.", "cell_ang": [[12.048, 0.0, 0.0], [-0.184, 12.041, 0.0], [0.0, 0.0, 22.0]], "atoms": ["Ge1 0.00 0.00 0.00", "O2 1.38 0.84 -0.73", "H 0.21 -1.48 -0.17", "H -0.23 0.55 1.40", "Si 1.35 2.09 -1.74", "O -1.39 0.50 -1.02", "O 1.42 -3.68 -0.83", "O -0.15 2.67 -1.86", "O 2.33 3.27 -1.17", "O 1.86 1.62 -3.23", "H -2.49 -0.83 -0.62", "O -2.59 -1.78 -0.43", "O -1.08 -3.59 -1.74", "Si -1.58 1.87 -1.87", "Si 0.46 -3.88 -2.12", "H 1.64 -4.44 -0.29", "O 0.86 -2.73 -3.18", "Si -2.47 -2.72 -1.72"]}, "run_times": ["the ground state of a slab in VASP, in PBEsol and then r²SCAN and then HSE06, with its answer to a field (102 atoms): 661 s on 16 vCPUs (Intel Xeon).", "a core hole of a slab in VASP, in PBEsol and then r²SCAN and then HSE06, 2 runs (102 atoms): 389 to 397 s each on 16 vCPUs (AMD EPYC, Intel Xeon)."]}